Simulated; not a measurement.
{"formula": "La6Zn2N", "space_group": "P2_1/c", "property": "plasma frequency and Fermi velocity", "method": {"name": "r²SCAN", "program": "The DFT code and BoltzTraP2 26.3.1", "known_error": "In our tests on 28 metals, its plasma frequencies missed the measured ones by 13% in the median and were mostly too high, most of all in the magnets Fe and FeSn, at 1.7 and 2.6 times the measured."}, "notes": ["BoltzTraP2 interpolated the bands from 2233 irreducible k-points. The sums over the Fermi surface are at 300 K, without spin–orbit coupling. The plasma frequency is Drude's, unscreened. All electrons are taken to have one mean free path λ, which isn't calculated. Correlations that make electrons heavier are left out.", "These are the figures of the magnetic order that is given, and can change much with that order."], "caution": "The crystal's structure or ground state is in some doubt; see the notes after the results.", "structure": {"cell": {"a": 6.78, "b": 7.391, "c": 12.491, "beta": 121.78}, "sites": [["La", "4e", 0.1339, 0.205, 0.4507], ["La", "4e", 0.2617, 0.6788, 0.45], ["La", "4e", 0.3491, 0.0197, 0.2328], ["Zn", "4e", 0.181, 0.0864, 0.7411], ["N", "2a", 0, 0, 0]], "relaxed_in": "r²SCAN", "starting_structure": "a calculated one from the Alexandria database"}, "values": {"plasma_frequency_eV": 1.39, "rms_fermi_velocity_1e5_m_per_s": 1.73, "resistivity_times_mean_free_path_1e-16_ohm_m2": 47.8, "lowest_plasma_frequency_eV": 1.21, "highest_plasma_frequency_eV": 1.58, "resistivity_times_mean_free_path_along_best_axis_1e-16_ohm_m2": 39.7, "resistivity_times_mean_free_path_along_worst_axis_1e-16_ohm_m2": 58.4, "spin_polarisation_of_current_percent": 49}, "ground_state": {"method": "r²SCAN", "program": "dft", "energy_above_hull_meV_per_atom": 54, "magnetic_order": "ferromagnetic", "kind_of_order_is_decided_in_this_method": false}, "notes_on_the_results": {"notes": ["The plasma frequency is 1.58 eV along b, 1.35 at 17° from [10−1] and 1.21 at 21° from [101], with a root mean square of 1.39.", "The resistivity times λ is 39.7 × 10⁻¹⁶ Ω m² along b, 48.9 at 14° from [10−1] and 58.4 at 23° from [101], with a harmonic mean of 47.8.", "The mean plasma frequency is 1.20 eV for the majority spin and 0.70 eV for the minority spin, which add in squares. In these sums the two spins have 0.50 and 0.23 states per eV and atom, with root-mean-square velocities of 1.80 and 1.56 × 10⁵ m/s. With one relaxation time, the current's spin polarisation is 49%, in favour of the majority spin.", "The remaining notes are on the crystal's structure and ground state.", "The magnetic order is undecided, since the lowest states are too close to rank with confidence. DFT often gives a metal weak moments that the real one lacks, so this one's may not be real."]}, "run_times": {"this_property": ["r²SCAN single point with band energies, 13 runs (18 atoms, 180 k-points, spin-polarised): from 2.3 min (bands at 48 k-points) to 5.3 min (bands at 308 k-points) on 16 vCPUs, summing to 48 min.", "BoltzTraP2, band interpolation and Boltzmann transport, 5 runs (18 atoms): from 3 s (26 bands, 48 irreducible k-points) to 28 s (27 bands, 2,233 irreducible k-points) on 4 vCPUs (Intel Xeon), summing to 45 s.", "Together these used 13 vCPU-hours."]}}